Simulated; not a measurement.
{"formula": "Y5PtSe4", "space_group": "I4/mmm", "property": "Bader charges", "method": {"name": "r²SCAN, with Bader's analysis of the density", "program": "our DFT code", "known_error": "In our tests on over 100 crystals, our DFT code's and VASP's mean charges of an element differed by 0.01 e in the median, and by about 0.3 e at most, in perchlorates, where our DFT code's match a calculation with all the electrons."}, "notes": ["Sites are numbered by element in the order of the structure's list, and are given only where an element's atoms differ by 0.05 e or more.", "A Bader charge is not an oxidation state: in a salt it's usually smaller, and in an alloy it also counts how the atoms share the space.", "Our own script averages the atoms' charges, and gives any maximum of the density on a bond between two like atoms of a non-metal or metalloid to those atoms.", "Electrons between the atoms, as in an electride, count as an atom's unless the density has a maximum there.", "The values leave out spin–orbit coupling."], "values": {"mean_charges_e": {"Y": 1.74, "Pt": -2.31, "Se": -1.6}, "charges_of_unlike_sites_e": {"Y1": 1.77, "Y2": 1.69, "Y3": 1.78, "Se1": -1.54, "Se2": -1.65}, "mean_basin_volumes_Å3": {"Y": 15.9, "Pt": 36.1, "Se": 31.6}}, "structure": {"cell": {"a": 4.058, "c": 29.391}, "sites": [["Y", "2a", 0, 0, 0], ["Y", "4e", 0, 0, 0.2048], ["Y", "4e", 0, 0, 0.4045], ["Pt", "2b", 0, 0, 0.5], ["Se", "4e", 0, 0, 0.1053], ["Se", "4e", 0, 0, 0.3036]], "relaxed_in": "r²SCAN", "starting_structure": "a calculated one from the Alexandria database"}, "ground_state": {"method": "r²SCAN", "program": "our DFT code", "energy_above_hull_meV_per_atom": 56, "magnetic_order": "none"}, "run_times": {"this_property": ["Our DFT code, r²SCAN single point with Bader charges (10 atoms, 400 k-points): 27 s on 4 vCPUs (AMD EPYC)."]}}